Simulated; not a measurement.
{"series": "Core levels of the products of the adsorption of Si(nPr)Cl3 on the close-packed faces of bare metals", "what_changes": "the metal", "about": "These values are gathered from the members' own records, and the series may have further members that aren't given here. A pair of members is compared in the methods that have both. The methods disagree on it if two put it in opposite orders, each by more than any stated margin, and it's otherwise too close to tell if one is within that margin. Signs are counted likewise. A percentage is null where the mean size is within the margin. Agreement between methods doesn't show that they're right.", "quantities": [{"quantity": "Si 2p3/2 binding energy from the Fermi level, in eV", "methods_and_checks": ["Plane-wave PAW DFT in VASP 6.6.1, as the difference of total energies with and without a core hole, corrected on a surface for the hole's periodic images. Each functional takes the same structure, which r²SCAN+rVV10 in our DFT code relaxed, mostly from a learned potential's proposal. Each element's binding energies are tied to one measured line, so the functionals' agreement on their size shows little, and it's their changes between members that test them. The runs have a frozen core, and on our test molecules r²SCAN's 2p shifts of Al, Si, P and S were on average 6 to 7% larger than all-electron PySCF's, by up to 0.6 eV, and some metals' were off by as large a share or more. A small shift whose initial- and final-state parts nearly cancel can be off by a larger one. A member with unlike atoms of an element gives the sort that its note names. Unless the quantity names an element, that atom can be of another element from one member to the next, as the one that binds comes first. Outside metals each face has its own zero, its vacuum level, so a change of binding energy between faces includes that of their potentials, and spectra wouldn't show it as it stands. Members can differ in their site and coverage, and their own records have the known errors."], "members": [{"member": "bare Co(0001)", "note": "2p3/2 of Si in C3H7ClSi, bonded to C and Cl, and to 2 Co of the surface; its sort is unchecked against measurements", "r²SCAN": 99.73, "RPBE": 99.86, "PBEsol": 99.96}, {"member": "bare Cu(111)", "note": "2p3/2 of Si in C3H7Cl2Si, bonded to C and 2 Cl, and to 2 Cu of the surface; its sort is unchecked against measurements", "r²SCAN": 100.88, "RPBE": 100.87, "PBEsol": 100.9}, {"member": "bare Mo(110)", "note": "2p3/2 of Si in C3H7Si, bonded to C, and to 4 Mo of the surface; its sort is unchecked against measurements", "r²SCAN": 98.52, "RPBE": 98.64, "PBEsol": 98.78}, {"member": "bare Ru(0001)", "note": "2p3/2 of Si in C3H7Cl2Si, bonded to C and 2 Cl, and to Ru of the surface; its sort is unchecked against measurements", "r²SCAN": 100.78, "RPBE": 100.76, "PBEsol": 100.79}, {"member": "bare W(110)", "note": "2p3/2 of Si in C3H7Si, bonded to C, and to 4 W of the surface; its sort is unchecked against measurements", "r²SCAN": 98.65, "RPBE": 98.76, "PBEsol": 98.9}], "agreement": {"margin": 0.1, "all methods": {"on_each_member's_sign": {"agree": 5, "disagree": 0}, "on_each_pair's_order": {"agree": 9, "disagree": 0, "too_close_to_tell": 1}}, "RPBE against r²SCAN": {"on_each_member's_sign": {"agree": 5, "disagree": 0}, "on_each_pair's_order": {"agree": 9, "disagree": 0, "too_close_to_tell": 1}, "mean_difference": 0.066, "mean_absolute_difference_as_percent_of_the_mean_size": 0.1, "mean_absolute_difference_in_changes_between_members_as_percent_of_their_mean_size": 6.3}, "PBEsol against r²SCAN": {"on_each_member's_sign": {"agree": 5, "disagree": 0}, "on_each_pair's_order": {"agree": 9, "disagree": 0, "too_close_to_tell": 1}, "mean_difference": 0.154, "mean_absolute_difference_as_percent_of_the_mean_size": 0.2, "mean_absolute_difference_in_changes_between_members_as_percent_of_their_mean_size": 10.7}}}, {"quantity": "shift from free Si(nPr)Cl3's Si bonded to C and 3 Cl, in eV", "methods_and_checks": ["Plane-wave PAW DFT in VASP 6.6.1, as the difference of total energies with and without a core hole, corrected on a surface for the hole's periodic images. Each functional takes the same structure, which r²SCAN+rVV10 in our DFT code relaxed, mostly from a learned potential's proposal. Each element's binding energies are tied to one measured line, so the functionals' agreement on their size shows little, and it's their changes between members that test them. The runs have a frozen core, and on our test molecules r²SCAN's 2p shifts of Al, Si, P and S were on average 6 to 7% larger than all-electron PySCF's, by up to 0.6 eV, and some metals' were off by as large a share or more. A small shift whose initial- and final-state parts nearly cancel can be off by a larger one. A member with unlike atoms of an element gives the sort that its note names. Unless the quantity names an element, that atom can be of another element from one member to the next, as the one that binds comes first. Outside metals each face has its own zero, its vacuum level, so a change of binding energy between faces includes that of their potentials, and spectra wouldn't show it as it stands. Members can differ in their site and coverage, and their own records have the known errors."], "members": [{"member": "bare Co(0001)", "note": "2p3/2 of Si in C3H7ClSi, bonded to C and Cl, and to 2 Co of the surface; counted from free Si(nPr)Cl3's Si bonded to C and 3 Cl; its sort is unchecked against measurements", "r²SCAN": -4.15, "RPBE": -4.04, "PBEsol": -3.7}, {"member": "bare Cu(111)", "note": "2p3/2 of Si in C3H7Cl2Si, bonded to C and 2 Cl, and to 2 Cu of the surface; counted from free Si(nPr)Cl3's Si bonded to C and 3 Cl; its sort is unchecked against measurements", "r²SCAN": -3.16, "RPBE": -3.19, "PBEsol": -2.94}, {"member": "bare Mo(110)", "note": "2p3/2 of Si in C3H7Si, bonded to C, and to 4 Mo of the surface; counted from free Si(nPr)Cl3's Si bonded to C and 3 Cl; its sort is unchecked against measurements", "r²SCAN": -5.75, "RPBE": -5.59, "PBEsol": -5.23}, {"member": "bare Ru(0001)", "note": "2p3/2 of Si in C3H7Cl2Si, bonded to C and 2 Cl, and to Ru of the surface; counted from free Si(nPr)Cl3's Si bonded to C and 3 Cl; its sort is unchecked against measurements", "r²SCAN": -3.08, "RPBE": -3.05, "PBEsol": -2.79}, {"member": "bare W(110)", "note": "2p3/2 of Si in C3H7Si, bonded to C, and to 4 W of the surface; counted from free Si(nPr)Cl3's Si bonded to C and 3 Cl; its sort is unchecked against measurements", "r²SCAN": -5.33, "RPBE": -5.23, "PBEsol": -4.94}], "agreement": {"margin": 0.1, "all methods": {"on_each_member's_sign": {"agree": 5, "disagree": 0}, "on_each_pair's_order": {"agree": 9, "disagree": 0, "too_close_to_tell": 1}}, "RPBE against r²SCAN": {"on_each_member's_sign": {"agree": 5, "disagree": 0}, "on_each_pair's_order": {"agree": 9, "disagree": 0, "too_close_to_tell": 1}, "mean_difference": 0.074, "mean_absolute_difference_as_percent_of_the_mean_size": 2.0, "mean_absolute_difference_in_changes_between_members_as_percent_of_their_mean_size": 6.1}, "PBEsol against r²SCAN": {"on_each_member's_sign": {"agree": 5, "disagree": 0}, "on_each_pair's_order": {"agree": 9, "disagree": 0, "too_close_to_tell": 1}, "mean_difference": 0.374, "mean_absolute_difference_as_percent_of_the_mean_size": 8.7, "mean_absolute_difference_in_changes_between_members_as_percent_of_their_mean_size": 10.1}}}, {"quantity": "Cl 2p3/2 binding energy from the Fermi level, in eV", "methods_and_checks": ["Plane-wave PAW DFT in VASP 6.6.1, as the difference of total energies with and without a core hole, corrected on a surface for the hole's periodic images. Each functional takes the same structure, which r²SCAN+rVV10 in our DFT code relaxed, mostly from a learned potential's proposal. Each element's binding energies are tied to one measured line, so the functionals' agreement on their size shows little, and it's their changes between members that test them. The runs have a frozen core, and on our test molecules r²SCAN's 2p shifts of Al, Si, P and S were on average 6 to 7% larger than all-electron PySCF's, by up to 0.6 eV, and some metals' were off by as large a share or more. A small shift whose initial- and final-state parts nearly cancel can be off by a larger one. A member with unlike atoms of an element gives the sort that its note names. Unless the quantity names an element, that atom can be of another element from one member to the next, as the one that binds comes first. Outside metals each face has its own zero, its vacuum level, so a change of binding energy between faces includes that of their potentials, and spectra wouldn't show it as it stands. Members can differ in their site and coverage, and their own records have the known errors."], "members": [{"member": "bare Co(0001)", "note": "2p3/2 of Cl, bonded to 3 Co of the surface; its sort is unchecked against measurements", "r²SCAN": 198.71, "RPBE": 198.75, "PBEsol": 198.78}, {"member": "bare Cu(111)", "note": "2p3/2 of Cl, bonded to 3 Cu of the surface; its sort is unchecked against measurements", "r²SCAN": 198.31, "RPBE": 198.36, "PBEsol": 198.38}, {"member": "bare Mo(110)", "note": "2p3/2 of Cl, bonded to 3 Mo of the surface; its sort is unchecked against measurements", "r²SCAN": 199.26, "RPBE": 199.3, "PBEsol": 199.34}, {"member": "bare Ru(0001)", "note": "2p3/2 of Cl, bonded to 3 Ru of the surface; its sort is unchecked against measurements", "r²SCAN": 198.89, "RPBE": 198.96, "PBEsol": 199.01}, {"member": "bare W(110)", "note": "2p3/2 of Cl, bonded to 3 W of the surface; its sort is unchecked against measurements", "r²SCAN": 199.62, "RPBE": 199.66, "PBEsol": 199.7}], "agreement": {"margin": 0.1, "all methods": {"on_each_member's_sign": {"agree": 5, "disagree": 0}, "on_each_pair's_order": {"agree": 10, "disagree": 0}}, "RPBE against r²SCAN": {"on_each_member's_sign": {"agree": 5, "disagree": 0}, "on_each_pair's_order": {"agree": 10, "disagree": 0}, "mean_difference": 0.048, "mean_absolute_difference_as_percent_of_the_mean_size": 0.0, "mean_absolute_difference_in_changes_between_members_as_percent_of_their_mean_size": 2.2}, "PBEsol against r²SCAN": {"on_each_member's_sign": {"agree": 5, "disagree": 0}, "on_each_pair's_order": {"agree": 10, "disagree": 0}, "mean_difference": 0.084, "mean_absolute_difference_as_percent_of_the_mean_size": 0.0, "mean_absolute_difference_in_changes_between_members_as_percent_of_their_mean_size": 3.5}}}, {"quantity": "shift from free Si(nPr)Cl3's Cl bonded to Si, in eV", "methods_and_checks": ["Plane-wave PAW DFT in VASP 6.6.1, as the difference of total energies with and without a core hole, corrected on a surface for the hole's periodic images. Each functional takes the same structure, which r²SCAN+rVV10 in our DFT code relaxed, mostly from a learned potential's proposal. Each element's binding energies are tied to one measured line, so the functionals' agreement on their size shows little, and it's their changes between members that test them. The runs have a frozen core, and on our test molecules r²SCAN's 2p shifts of Al, Si, P and S were on average 6 to 7% larger than all-electron PySCF's, by up to 0.6 eV, and some metals' were off by as large a share or more. A small shift whose initial- and final-state parts nearly cancel can be off by a larger one. A member with unlike atoms of an element gives the sort that its note names. Unless the quantity names an element, that atom can be of another element from one member to the next, as the one that binds comes first. Outside metals each face has its own zero, its vacuum level, so a change of binding energy between faces includes that of their potentials, and spectra wouldn't show it as it stands. Members can differ in their site and coverage, and their own records have the known errors."], "members": [{"member": "bare Co(0001)", "note": "2p3/2 of Cl, bonded to 3 Co of the surface; counted from free Si(nPr)Cl3's Cl bonded to Si; its sort is unchecked against measurements", "r²SCAN": -2.43, "RPBE": -2.51, "PBEsol": -2.25}, {"member": "bare Cu(111)", "note": "2p3/2 of Cl, bonded to 3 Cu of the surface; counted from free Si(nPr)Cl3's Cl bonded to Si; its sort is unchecked against measurements", "r²SCAN": -2.99, "RPBE": -3.07, "PBEsol": -2.82}, {"member": "bare Mo(110)", "note": "2p3/2 of Cl, bonded to 3 Mo of the surface; counted from free Si(nPr)Cl3's Cl bonded to Si; its sort is unchecked against measurements", "r²SCAN": -2.26, "RPBE": -2.3, "PBEsol": -2.05}, {"member": "bare Ru(0001)", "note": "2p3/2 of Cl, bonded to 3 Ru of the surface; counted from free Si(nPr)Cl3's Cl bonded to Si; its sort is unchecked against measurements", "r²SCAN": -2.21, "RPBE": -2.22, "PBEsol": -1.94}, {"member": "bare W(110)", "note": "2p3/2 of Cl, bonded to 3 W of the surface; counted from free Si(nPr)Cl3's Cl bonded to Si; its sort is unchecked against measurements", "r²SCAN": -1.62, "RPBE": -1.69, "PBEsol": -1.51}], "agreement": {"margin": 0.1, "all methods": {"on_each_member's_sign": {"agree": 5, "disagree": 0}, "on_each_pair's_order": {"agree": 9, "disagree": 0, "too_close_to_tell": 1}}, "RPBE against r²SCAN": {"on_each_member's_sign": {"agree": 5, "disagree": 0}, "on_each_pair's_order": {"agree": 9, "disagree": 0, "too_close_to_tell": 1}, "mean_difference": -0.056, "mean_absolute_difference_as_percent_of_the_mean_size": 2.4, "mean_absolute_difference_in_changes_between_members_as_percent_of_their_mean_size": 6.1}, "PBEsol against r²SCAN": {"on_each_member's_sign": {"agree": 5, "disagree": 0}, "on_each_pair's_order": {"agree": 9, "disagree": 0, "too_close_to_tell": 1}, "mean_difference": 0.188, "mean_absolute_difference_as_percent_of_the_mean_size": 8.2, "mean_absolute_difference_in_changes_between_members_as_percent_of_their_mean_size": 12.2}}}, {"quantity": "C 1s binding energy from the Fermi level, in eV", "methods_and_checks": ["Plane-wave PAW DFT in VASP 6.6.1, as the difference of total energies with and without a core hole, corrected on a surface for the hole's periodic images. Each functional takes the same structure, which r²SCAN+rVV10 in our DFT code relaxed, mostly from a learned potential's proposal. Each element's binding energies are tied to one measured line, so the functionals' agreement on their size shows little, and it's their changes between members that test them. The runs have a frozen core, and on our test molecules r²SCAN's 2p shifts of Al, Si, P and S were on average 6 to 7% larger than all-electron PySCF's, by up to 0.6 eV, and some metals' were off by as large a share or more. A small shift whose initial- and final-state parts nearly cancel can be off by a larger one. A member with unlike atoms of an element gives the sort that its note names. Unless the quantity names an element, that atom can be of another element from one member to the next, as the one that binds comes first. Outside metals each face has its own zero, its vacuum level, so a change of binding energy between faces includes that of their potentials, and spectra wouldn't show it as it stands. Members can differ in their site and coverage, and their own records have the known errors."], "members": [{"member": "bare Co(0001)", "note": "1s of C in C3H7ClSi, bonded to 2 H, C and Si; its sort is unchecked against measurements", "r²SCAN": 283.87, "RPBE": 283.92, "PBEsol": 283.95}, {"member": "bare Cu(111)", "note": "1s of C in C3H7Cl2Si, bonded to 2 H, C and Si; its sort is unchecked against measurements", "r²SCAN": 283.85, "RPBE": 283.92, "PBEsol": 283.91}, {"member": "bare Mo(110)", "note": "1s of C in C3H7Si, bonded to 2 H, C and Si; its sort is unchecked against measurements", "r²SCAN": 283.82, "RPBE": 283.9, "PBEsol": 283.94}, {"member": "bare Ru(0001)", "note": "1s of C in C3H7Cl2Si, bonded to 2 H, C and Si; its sort is unchecked against measurements", "r²SCAN": 283.97, "RPBE": 284.03, "PBEsol": 284.03}, {"member": "bare W(110)", "note": "1s of C in C3H7Si, bonded to 2 H, C and Si; its sort is unchecked against measurements", "r²SCAN": 283.98, "RPBE": 284.06, "PBEsol": 284.09}], "agreement": {"margin": 0.1, "all methods": {"on_each_member's_sign": {"agree": 5, "disagree": 0}, "on_each_pair's_order": {"agree": 4, "disagree": 0, "too_close_to_tell": 6}}, "RPBE against r²SCAN": {"on_each_member's_sign": {"agree": 5, "disagree": 0}, "on_each_pair's_order": {"agree": 5, "disagree": 0, "too_close_to_tell": 5}, "mean_difference": 0.068, "mean_absolute_difference_as_percent_of_the_mean_size": 0.0, "mean_absolute_difference_in_changes_between_members_as_percent_of_their_mean_size": null}, "PBEsol against r²SCAN": {"on_each_member's_sign": {"agree": 5, "disagree": 0}, "on_each_pair's_order": {"agree": 4, "disagree": 0, "too_close_to_tell": 6}, "mean_difference": 0.086, "mean_absolute_difference_as_percent_of_the_mean_size": 0.0, "mean_absolute_difference_in_changes_between_members_as_percent_of_their_mean_size": null}}}, {"quantity": "shift from free Si(nPr)Cl3's C bonded to 2 H, C and Si, in eV", "methods_and_checks": ["Plane-wave PAW DFT in VASP 6.6.1, as the difference of total energies with and without a core hole, corrected on a surface for the hole's periodic images. Each functional takes the same structure, which r²SCAN+rVV10 in our DFT code relaxed, mostly from a learned potential's proposal. Each element's binding energies are tied to one measured line, so the functionals' agreement on their size shows little, and it's their changes between members that test them. The runs have a frozen core, and on our test molecules r²SCAN's 2p shifts of Al, Si, P and S were on average 6 to 7% larger than all-electron PySCF's, by up to 0.6 eV, and some metals' were off by as large a share or more. A small shift whose initial- and final-state parts nearly cancel can be off by a larger one. A member with unlike atoms of an element gives the sort that its note names. Unless the quantity names an element, that atom can be of another element from one member to the next, as the one that binds comes first. Outside metals each face has its own zero, its vacuum level, so a change of binding energy between faces includes that of their potentials, and spectra wouldn't show it as it stands. Members can differ in their site and coverage, and their own records have the known errors."], "members": [{"member": "bare Co(0001)", "note": "1s of C in C3H7ClSi, bonded to 2 H, C and Si; counted from free Si(nPr)Cl3's C bonded to 2 H, C and Si; its sort is unchecked against measurements", "r²SCAN": -1.73, "RPBE": -1.86, "PBEsol": -1.65}, {"member": "bare Cu(111)", "note": "1s of C in C3H7Cl2Si, bonded to 2 H, C and Si; counted from free Si(nPr)Cl3's C bonded to 2 H, C and Si; its sort is unchecked against measurements", "r²SCAN": -1.9, "RPBE": -2.03, "PBEsol": -1.86}, {"member": "bare Mo(110)", "note": "1s of C in C3H7Si, bonded to 2 H, C and Si; counted from free Si(nPr)Cl3's C bonded to 2 H, C and Si; its sort is unchecked against measurements", "r²SCAN": -2.16, "RPBE": -2.21, "PBEsol": -2.01}, {"member": "bare Ru(0001)", "note": "1s of C in C3H7Cl2Si, bonded to 2 H, C and Si; counted from free Si(nPr)Cl3's C bonded to 2 H, C and Si; its sort is unchecked against measurements", "r²SCAN": -1.6, "RPBE": -1.66, "PBEsol": -1.5}, {"member": "bare W(110)", "note": "1s of C in C3H7Si, bonded to 2 H, C and Si; counted from free Si(nPr)Cl3's C bonded to 2 H, C and Si; its sort is unchecked against measurements", "r²SCAN": -1.71, "RPBE": -1.82, "PBEsol": -1.69}], "agreement": {"margin": 0.1, "all methods": {"on_each_member's_sign": {"agree": 5, "disagree": 0}, "on_each_pair's_order": {"agree": 9, "disagree": 0, "too_close_to_tell": 1}}, "RPBE against r²SCAN": {"on_each_member's_sign": {"agree": 5, "disagree": 0}, "on_each_pair's_order": {"agree": 9, "disagree": 0, "too_close_to_tell": 1}, "mean_difference": -0.096, "mean_absolute_difference_as_percent_of_the_mean_size": 5.3, "mean_absolute_difference_in_changes_between_members_as_percent_of_their_mean_size": 17.6}, "PBEsol against r²SCAN": {"on_each_member's_sign": {"agree": 5, "disagree": 0}, "on_each_pair's_order": {"agree": 9, "disagree": 0, "too_close_to_tell": 1}, "mean_difference": 0.078, "mean_absolute_difference_as_percent_of_the_mean_size": 4.3, "mean_absolute_difference_in_changes_between_members_as_percent_of_their_mean_size": 24.4}}}, {"quantity": "shift from free Si(nPr)Cl3's C bonded to 2 H and 2 C, in eV", "methods_and_checks": ["Plane-wave PAW DFT in VASP 6.6.1, as the difference of total energies with and without a core hole, corrected on a surface for the hole's periodic images. Each functional takes the same structure, which r²SCAN+rVV10 in our DFT code relaxed, mostly from a learned potential's proposal. Each element's binding energies are tied to one measured line, so the functionals' agreement on their size shows little, and it's their changes between members that test them. The runs have a frozen core, and on our test molecules r²SCAN's 2p shifts of Al, Si, P and S were on average 6 to 7% larger than all-electron PySCF's, by up to 0.6 eV, and some metals' were off by as large a share or more. A small shift whose initial- and final-state parts nearly cancel can be off by a larger one. A member with unlike atoms of an element gives the sort that its note names. Unless the quantity names an element, that atom can be of another element from one member to the next, as the one that binds comes first. Outside metals each face has its own zero, its vacuum level, so a change of binding energy between faces includes that of their potentials, and spectra wouldn't show it as it stands. Members can differ in their site and coverage, and their own records have the known errors."], "members": [{"member": "bare Co(0001)", "note": "1s of C in C3H7ClSi, bonded to 2 H and 2 C; counted from free Si(nPr)Cl3's C bonded to 2 H and 2 C; its own record has a doubt; its sort is unchecked against measurements. With a hole in every cell the work function is under 2 eV, so the species probably draws too many electrons.", "r²SCAN": -1.27, "RPBE": -1.34, "PBEsol": -1.16}, {"member": "bare Cu(111)", "note": "1s of C in C3H7Cl2Si, bonded to 2 H and 2 C; counted from free Si(nPr)Cl3's C bonded to 2 H and 2 C; its sort is unchecked against measurements", "r²SCAN": -1.85, "RPBE": -1.97, "PBEsol": -1.83}, {"member": "bare Mo(110)", "note": "1s of C in C3H7Si, bonded to 2 H and 2 C; counted from free Si(nPr)Cl3's C bonded to 2 H and 2 C; its own record has a doubt; its sort is unchecked against measurements", "r²SCAN": -1.69, "RPBE": -1.74, "PBEsol": -1.58}, {"member": "bare Ru(0001)", "note": "1s of C in C3H7Cl2Si, bonded to 2 H and 2 C; counted from free Si(nPr)Cl3's C bonded to 2 H and 2 C; its sort is unchecked against measurements", "r²SCAN": -1.46, "RPBE": -1.52, "PBEsol": -1.39}, {"member": "bare W(110)", "note": "1s of C in C3H7Si, bonded to 2 H and 2 C; counted from free Si(nPr)Cl3's C bonded to 2 H and 2 C; its own record has a doubt; its sort is unchecked against measurements", "r²SCAN": -1.28, "RPBE": -1.37, "PBEsol": -1.28}], "agreement": {"margin": 0.1, "all methods": {"on_each_member's_sign": {"agree": 5, "disagree": 0}, "on_each_pair's_order": {"agree": 9, "disagree": 0, "too_close_to_tell": 1}}, "RPBE against r²SCAN": {"on_each_member's_sign": {"agree": 5, "disagree": 0}, "on_each_pair's_order": {"agree": 9, "disagree": 0, "too_close_to_tell": 1}, "mean_difference": -0.078, "mean_absolute_difference_as_percent_of_the_mean_size": 5.2, "mean_absolute_difference_in_changes_between_members_as_percent_of_their_mean_size": 10.8}, "PBEsol against r²SCAN": {"on_each_member's_sign": {"agree": 5, "disagree": 0}, "on_each_pair's_order": {"agree": 9, "disagree": 0, "too_close_to_tell": 1}, "mean_difference": 0.062, "mean_absolute_difference_as_percent_of_the_mean_size": 4.1, "mean_absolute_difference_in_changes_between_members_as_percent_of_their_mean_size": 19.7}}}, {"quantity": "shift from free Si(nPr)Cl3's C bonded to 3 H and C, in eV", "methods_and_checks": ["Plane-wave PAW DFT in VASP 6.6.1, as the difference of total energies with and without a core hole, corrected on a surface for the hole's periodic images. Each functional takes the same structure, which r²SCAN+rVV10 in our DFT code relaxed, mostly from a learned potential's proposal. Each element's binding energies are tied to one measured line, so the functionals' agreement on their size shows little, and it's their changes between members that test them. The runs have a frozen core, and on our test molecules r²SCAN's 2p shifts of Al, Si, P and S were on average 6 to 7% larger than all-electron PySCF's, by up to 0.6 eV, and some metals' were off by as large a share or more. A small shift whose initial- and final-state parts nearly cancel can be off by a larger one. A member with unlike atoms of an element gives the sort that its note names. Unless the quantity names an element, that atom can be of another element from one member to the next, as the one that binds comes first. Outside metals each face has its own zero, its vacuum level, so a change of binding energy between faces includes that of their potentials, and spectra wouldn't show it as it stands. Members can differ in their site and coverage, and their own records have the known errors."], "members": [{"member": "bare Co(0001)", "note": "1s of C in C3H7ClSi, bonded to 3 H and C; counted from free Si(nPr)Cl3's C bonded to 3 H and C; its own record has a doubt; its sort is unchecked against measurements. With a hole in every cell the work function is under 2 eV, so the species probably draws too many electrons.", "r²SCAN": -0.49, "RPBE": -0.68, "PBEsol": -0.46}, {"member": "bare Cu(111)", "note": "1s of C in C3H7Cl2Si, bonded to 3 H and C; counted from free Si(nPr)Cl3's C bonded to 3 H and C; its own record has a doubt; its sort is unchecked against measurements. With a hole in every cell the work function is under 2 eV, so the species probably draws too many electrons.", "r²SCAN": -1.45, "RPBE": -1.56, "PBEsol": -1.43}, {"member": "bare Mo(110)", "note": "1s of C in C3H7Si, bonded to 3 H and C; counted from free Si(nPr)Cl3's C bonded to 3 H and C; its own record has a doubt; its sort is unchecked against measurements. With a hole in every cell the work function is under 2 eV, so the species probably draws too many electrons.", "r²SCAN": -0.97, "RPBE": -1.04, "PBEsol": -0.87}, {"member": "bare Ru(0001)", "note": "1s of C in C3H7Cl2Si, bonded to 3 H and C; counted from free Si(nPr)Cl3's C bonded to 3 H and C; its own record has a doubt; its sort is unchecked against measurements. With a hole in every cell the work function is under 2 eV, so the species probably draws too many electrons.", "r²SCAN": -0.92, "RPBE": -0.87, "PBEsol": -0.81}, {"member": "bare W(110)", "note": "1s of C in C3H7Si, bonded to 3 H and C; counted from free Si(nPr)Cl3's C bonded to 3 H and C; its own record has a doubt; its sort is unchecked against measurements", "r²SCAN": -1.35, "RPBE": -1.47, "PBEsol": -1.39}], "agreement": {"margin": 0.1, "all methods": {"on_each_member's_sign": {"agree": 5, "disagree": 0}, "on_each_pair's_order": {"agree": 8, "disagree": 0, "too_close_to_tell": 2}}, "RPBE against r²SCAN": {"on_each_member's_sign": {"agree": 5, "disagree": 0}, "on_each_pair's_order": {"agree": 8, "disagree": 0, "too_close_to_tell": 2}, "mean_difference": -0.088, "mean_absolute_difference_as_percent_of_the_mean_size": 10.4, "mean_absolute_difference_in_changes_between_members_as_percent_of_their_mean_size": 22.6}, "PBEsol against r²SCAN": {"on_each_member's_sign": {"agree": 5, "disagree": 0}, "on_each_pair's_order": {"agree": 8, "disagree": 0, "too_close_to_tell": 2}, "mean_difference": 0.044, "mean_absolute_difference_as_percent_of_the_mean_size": 5.8, "mean_absolute_difference_in_changes_between_members_as_percent_of_their_mean_size": 16.2}}}, {"quantity": "shift from the substrate's own line, of a surface atom that the species has changed, in eV", "methods_and_checks": ["Plane-wave PAW DFT in VASP 6.6.1, as the difference of total energies with and without a core hole, corrected on a surface for the hole's periodic images. Each functional takes the same structure, which r²SCAN+rVV10 in our DFT code relaxed, mostly from a learned potential's proposal. Each element's binding energies are tied to one measured line, so the functionals' agreement on their size shows little, and it's their changes between members that test them. The runs have a frozen core, and on our test molecules r²SCAN's 2p shifts of Al, Si, P and S were on average 6 to 7% larger than all-electron PySCF's, by up to 0.6 eV, and some metals' were off by as large a share or more. A small shift whose initial- and final-state parts nearly cancel can be off by a larger one. A member with unlike atoms of an element gives the sort that its note names. Unless the quantity names an element, that atom can be of another element from one member to the next, as the one that binds comes first. Outside metals each face has its own zero, its vacuum level, so a change of binding energy between faces includes that of their potentials, and spectra wouldn't show it as it stands. Members can differ in their site and coverage, and their own records have the known errors."], "members": [{"member": "bare Co(0001)", "note": "2p3/2 of surface Co bonded to 9 Co, and to Si of the species; its own record has a doubt; its sort is unchecked against measurements", "r²SCAN": 0.03, "RPBE": 0.04, "PBEsol": 0.01}, {"member": "bare Cu(111)", "note": "2p3/2 of surface Cu bonded to 9 Cu, and to Si of the species; the mean of 1 at -0.18 and 1 at 0.42 in r²SCAN; its sort is unchecked against measurements", "r²SCAN": 0.12, "RPBE": 0.11, "PBEsol": 0.1}, {"member": "bare Mo(110)", "note": "3d5/2 of surface Mo bonded to 10 Mo, and to Cl of the species; its sort is unchecked against measurements", "r²SCAN": -0.17, "RPBE": -0.18, "PBEsol": -0.17}, {"member": "bare Ru(0001)", "note": "3d5/2 of surface Ru bonded to 9 Ru, and to Si of the species; its sort is unchecked against measurements", "r²SCAN": -0.37, "RPBE": -0.36, "PBEsol": -0.38}, {"member": "bare W(110)", "note": "4f7/2 of surface W bonded to 10 W, and to Si of the species; its sort is unchecked against measurements", "r²SCAN": -0.17, "RPBE": -0.17, "PBEsol": -0.17}], "agreement": {"margin": 0.1, "all methods": {"on_each_member's_sign": {"agree": 3, "disagree": 0, "too_close_to_tell": 2}, "on_each_pair's_order": {"agree": 8, "disagree": 0, "too_close_to_tell": 2}}, "RPBE against r²SCAN": {"on_each_member's_sign": {"agree": 4, "disagree": 0, "too_close_to_tell": 1}, "on_each_pair's_order": {"agree": 8, "disagree": 0, "too_close_to_tell": 2}, "mean_difference": 0.0, "mean_absolute_difference_as_percent_of_the_mean_size": 4.7, "mean_absolute_difference_in_changes_between_members_as_percent_of_their_mean_size": 5.1}, "PBEsol against r²SCAN": {"on_each_member's_sign": {"agree": 3, "disagree": 0, "too_close_to_tell": 2}, "on_each_pair's_order": {"agree": 8, "disagree": 0, "too_close_to_tell": 2}, "mean_difference": -0.01, "mean_absolute_difference_as_percent_of_the_mean_size": 5.8, "mean_absolute_difference_in_changes_between_members_as_percent_of_their_mean_size": 5.1}}}]}